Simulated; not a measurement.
{"formula": "Sc2(SeO3)3", "space_group": "P6_3/m", "property": "infrared spectrum", "method": {"name": "r²SCAN, from the harmonic vibrations at Γ and the Born charges", "program": "dft", "known_error": "In our tests of r²SCAN on 200 measured infrared and Raman lines of 41 crystals, half of the frequencies were within 1.6% and nine in ten within 7%, soft ones worst, but no intensity was compared with a measurement."}, "notes": ["By symmetry, the optical modes are 8Ag + 6E1g + 8E2g, seen in Raman spectra alone; 5Au + 7E1u, seen in infrared spectra alone; and 6Bg + 8Bu + 6E2u, seen in neither.", "Only a few kinds of bond are examined in naming a mode's motion, so it may also stretch others.", "The lines are at their harmonic, transverse frequencies. Stability away from Γ wasn't calculated. Intensities are areas, averaged over directions and for a mole of the formula as it's written. A relative one has the largest as 100, and is null where symmetry forbids the line. Brackets give the direction of the field that is absorbed. Only the main shares of the kinetic energy are given.", "The remaining notes are on the crystal's structure and ground state.", "The gap in r²SCAN is typically 20 to 30% too narrow, by our tests."], "caution": "Some of these results are doubtful; see the notes after them.", "values": {"infrared_active_lines": 12, "strongest_line_cm-1": 673, "its_intensity_km_per_mol": 3108, "total_intensity_km_per_mol": 11890, "highest_polar_longitudinal_frequency_cm-1": 945, "lines": [{"frequency_cm-1": 63, "symmetry": "Bg", "relative_intensity": null, "raman_active": false, "kinetic_energy": "O 66%, Se 19%, Sc 15%", "motion": "turns SeO₃ groups"}, {"frequency_cm-1": 65, "symmetry": "E2u", "relative_intensity": null, "raman_active": false, "kinetic_energy": "O 67%, Se 29%", "motion": "shifts SeO₃ groups"}, {"frequency_cm-1": 85, "symmetry": "E1g", "relative_intensity": null, "raman_active": true, "kinetic_energy": "O 69%, Se 25%"}, {"frequency_cm-1": 93, "symmetry": "E2g", "relative_intensity": null, "raman_active": true, "kinetic_energy": "Se 50%, O 29%, Sc 21%", "motion": "shifts SeO₃ groups"}, {"frequency_cm-1": 100, "symmetry": "Bu", "relative_intensity": null, "raman_active": false, "kinetic_energy": "Se 64%, O 35%", "motion": "shifts SeO₃ groups"}, {"frequency_cm-1": 104, "symmetry": "E1g", "relative_intensity": null, "raman_active": true, "kinetic_energy": "O 36%, Se 35%, Sc 30%"}, {"frequency_cm-1": 118, "symmetry": "Ag", "relative_intensity": null, "raman_active": true, "kinetic_energy": "Se 66%, O 34%", "motion": "shifts SeO₃ groups"}, {"frequency_cm-1": 121, "symmetry": "E2u", "relative_intensity": null, "raman_active": false, "kinetic_energy": "Sc 38%, O 35%, Se 26%"}, {"frequency_cm-1": 139, "symmetry": "Ag", "relative_intensity": null, "raman_active": true, "kinetic_energy": "O 49%, Se 45%", "motion": "shifts SeO₃ groups"}, {"frequency_cm-1": 151, "symmetry": "E2g", "relative_intensity": null, "raman_active": true, "kinetic_energy": "Se 63%, O 32%", "motion": "shifts SeO₃ groups"}, {"frequency_cm-1": 168, "symmetry": "E1u (⊥ c)", "relative_intensity": 2, "raman_active": false, "kinetic_energy": "Se 69%, O 26%", "motion": "shifts SeO₃ groups"}, {"frequency_cm-1": 171, "symmetry": "Bg", "relative_intensity": null, "raman_active": false, "kinetic_energy": "O 63%, Se 36%", "motion": "shifts SeO₃ groups"}, {"frequency_cm-1": 180, "symmetry": "Au (∥ c)", "relative_intensity": 4, "raman_active": false, "kinetic_energy": "O 88%", "motion": "turns SeO₃ groups"}, {"frequency_cm-1": 191, "symmetry": "Bu", "relative_intensity": null, "raman_active": false, "kinetic_energy": "O 86%"}, {"frequency_cm-1": 200, "symmetry": "E2g", "relative_intensity": null, "raman_active": true, "kinetic_energy": "O 79%, Se 18%", "motion": "turns SeO₃ groups"}, {"frequency_cm-1": 201, "symmetry": "Bg", "relative_intensity": null, "raman_active": false, "kinetic_energy": "Sc 49%, O 45%"}, {"frequency_cm-1": 203, "symmetry": "Bu", "relative_intensity": null, "raman_active": false, "kinetic_energy": "Se 62%, O 27%", "motion": "shifts SeO₃ groups"}, {"frequency_cm-1": 204, "symmetry": "E1g", "relative_intensity": null, "raman_active": true, "kinetic_energy": "O 94%", "motion": "turns SeO₃ groups"}, {"frequency_cm-1": 208, "symmetry": "Ag", "relative_intensity": null, "raman_active": true, "kinetic_energy": "O 65%, Se 22%"}, {"frequency_cm-1": 210, "symmetry": "E2u", "relative_intensity": null, "raman_active": false, "kinetic_energy": "O 89%", "motion": "turns SeO₃ groups"}, {"frequency_cm-1": 218, "symmetry": "E1u (⊥ c)", "relative_intensity": 17, "raman_active": false, "kinetic_energy": "O 87%", "motion": "turns SeO₃ groups"}, {"frequency_cm-1": 232, "symmetry": "Au (∥ c)", "relative_intensity": 9, "raman_active": false, "kinetic_energy": "O 82%, Sc 17%", "motion": "turns SeO₃ groups"}, {"frequency_cm-1": 306, "symmetry": "Au (∥ c)", "relative_intensity": 10, "raman_active": false, "kinetic_energy": "Sc 49%, Se 26%, O 25%", "motion": "stretches Sc–O"}, {"frequency_cm-1": 315, "symmetry": "E1u (⊥ c)", "relative_intensity": 26, "raman_active": false, "kinetic_energy": "O 70%, Sc 21%", "motion": "bends SeO₃ groups"}, {"frequency_cm-1": 324, "symmetry": "Bg", "relative_intensity": null, "raman_active": false, "kinetic_energy": "O 51%, Sc 26%, Se 23%", "motion": "turns SeO₃ groups"}, {"frequency_cm-1": 324, "symmetry": "E1g", "relative_intensity": null, "raman_active": true, "kinetic_energy": "Sc 60%, O 27%", "motion": "stretches Sc–O"}, {"frequency_cm-1": 326, "symmetry": "E2g", "relative_intensity": null, "raman_active": true, "kinetic_energy": "O 73%, Se 15%", "motion": "bends SeO₃ groups"}, {"frequency_cm-1": 328, "symmetry": "E2u", "relative_intensity": null, "raman_active": false, "kinetic_energy": "Sc 49%, O 38%", "motion": "stretches Sc–O"}, {"frequency_cm-1": 328, "symmetry": "Ag", "relative_intensity": null, "raman_active": true, "kinetic_energy": "O 49%, Sc 38%"}, {"frequency_cm-1": 354, "symmetry": "Bu", "relative_intensity": null, "raman_active": false, "kinetic_energy": "O 89%", "motion": "bends SeO₃ groups"}, {"frequency_cm-1": 359, "symmetry": "E1u (⊥ c)", "relative_intensity": 11, "raman_active": false, "kinetic_energy": "Sc 42%, O 33%, Se 25%"}, {"frequency_cm-1": 364, "symmetry": "Bu", "relative_intensity": null, "raman_active": false, "kinetic_energy": "Sc 57%, O 35%"}, {"frequency_cm-1": 365, "symmetry": "E2g", "relative_intensity": null, "raman_active": true, "kinetic_energy": "O 53%, Sc 38%"}, {"frequency_cm-1": 384, "symmetry": "Ag", "relative_intensity": null, "raman_active": true, "kinetic_energy": "O 49%, Sc 37%", "motion": "bends SeO₃ groups"}, {"frequency_cm-1": 412, "symmetry": "E2u", "relative_intensity": null, "raman_active": false, "kinetic_energy": "O 88%", "motion": "bends SeO₃ groups"}, {"frequency_cm-1": 415, "symmetry": "Au (∥ c)", "relative_intensity": 48, "raman_active": false, "kinetic_energy": "O 86%", "motion": "bends SeO₃ groups"}, {"frequency_cm-1": 417, "symmetry": "E1u (⊥ c)", "relative_intensity": 34, "raman_active": false, "kinetic_energy": "O 80%, Se 15%", "motion": "bends SeO₃ groups"}, {"frequency_cm-1": 428, "symmetry": "E1g", "relative_intensity": null, "raman_active": true, "kinetic_energy": "O 90%", "motion": "bends SeO₃ groups"}, {"frequency_cm-1": 440, "symmetry": "E2g", "relative_intensity": null, "raman_active": true, "kinetic_energy": "O 61%, Sc 20%, Se 19%", "motion": "bends SeO₃ groups"}, {"frequency_cm-1": 444, "symmetry": "Bg", "relative_intensity": null, "raman_active": false, "kinetic_energy": "O 90%", "motion": "bends SeO₃ groups"}, {"frequency_cm-1": 444, "symmetry": "Ag", "relative_intensity": null, "raman_active": true, "kinetic_energy": "O 78%, Se 19%", "motion": "bends SeO₃ groups"}, {"frequency_cm-1": 452, "symmetry": "Bu", "relative_intensity": null, "raman_active": false, "kinetic_energy": "O 49%, Sc 27%, Se 24%", "motion": "bends SeO₃ groups"}, {"frequency_cm-1": 662, "symmetry": "E2g", "relative_intensity": null, "raman_active": true, "kinetic_energy": "O 82%, Se 17%", "motion": "stretches Se–O antisymmetrically"}, {"frequency_cm-1": 673, "symmetry": "E1u (⊥ c)", "relative_intensity": 100, "raman_active": false, "kinetic_energy": "O 83%, Se 17%", "motion": "stretches Se–O antisymmetrically"}, {"frequency_cm-1": 708, "symmetry": "Ag", "relative_intensity": null, "raman_active": true, "kinetic_energy": "O 86%", "motion": "stretches Se–O antisymmetrically"}, {"frequency_cm-1": 746, "symmetry": "E1g", "relative_intensity": null, "raman_active": true, "kinetic_energy": "O 84%, Se 16%", "motion": "stretches Se–O antisymmetrically"}, {"frequency_cm-1": 754, "symmetry": "E2u", "relative_intensity": null, "raman_active": false, "kinetic_energy": "O 83%, Se 17%", "motion": "stretches Se–O antisymmetrically"}, {"frequency_cm-1": 796, "symmetry": "Bu", "relative_intensity": null, "raman_active": false, "kinetic_energy": "O 90%", "motion": "stretches Se–O"}, {"frequency_cm-1": 828, "symmetry": "Au (∥ c)", "relative_intensity": 81, "raman_active": false, "kinetic_energy": "O 88%", "motion": "stretches Se–O antisymmetrically"}, {"frequency_cm-1": 861, "symmetry": "Bg", "relative_intensity": null, "raman_active": false, "kinetic_energy": "O 85%, Se 15%", "motion": "stretches Se–O antisymmetrically"}, {"frequency_cm-1": 881, "symmetry": "E1u (⊥ c)", "relative_intensity": 41, "raman_active": false, "kinetic_energy": "O 91%", "motion": "stretches Se–O symmetrically"}, {"frequency_cm-1": 884, "symmetry": "E2g", "relative_intensity": null, "raman_active": true, "kinetic_energy": "O 91%", "motion": "stretches Se–O symmetrically"}, {"frequency_cm-1": 914, "symmetry": "Ag", "relative_intensity": null, "raman_active": true, "kinetic_energy": "O 92%", "motion": "stretches Se–O symmetrically"}, {"frequency_cm-1": 946, "symmetry": "Bu", "relative_intensity": null, "raman_active": false, "kinetic_energy": "O 89%", "motion": "stretches Se–O"}]}, "structure": {"cell": {"a": 8.187, "c": 7.671}, "sites": [["Sc", "4f", "1/3", "2/3", 0.0449], ["Se", "6h", 0.3018, 0.0319, 0.25], ["O", "6h", 0.1275, 0.509, 0.25], ["O", "12i", 0.1678, 0.7489, 0.5783]], "relaxed_in": "r²SCAN", "starting_structure": "a measured one from the Crystallography Open Database"}, "ground_state": {"method": "r²SCAN", "program": "dft", "energy_above_hull_meV_per_atom": 0, "magnetic_order": "none"}, "notes_on_the_results": {"notes": ["The second strongest line, at 828 cm⁻¹, is 81% as strong as the strongest, so a small error could make them change places.", "The Born charges, as means over directions and each element's atoms, are 4.12 for Sc, 2.95 for Se and −1.90 for O. A line's dipole needn't follow from the mean Born charges, since their principal values run from 1.60 to 3.78 for Se and from −3.64 to −0.82 for O."]}, "run_times": {"this_property": ["r²SCAN DFPT Γ-point phonons, permittivity and Born charges with their ground state (28 atoms, 3×3×3 k-mesh, further k-points of its own for the field's response): 78 s on 16 vCPUs (AMD EPYC)."]}}